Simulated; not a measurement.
{"formula": "Sc5MgIn2", "space_group": "Amm2", "property": "magnetic ground state among collinear orders", "method": {"name": "r²SCAN", "program": "dft", "known_error": "On metals with no moment on V to Ni or in an f shell in our tests, it told rightly whether a magnet has a net moment or is an antiferromagnet in 4 of 7, gave moments to 7 of 18 that have no magnetic order, and made weak magnets' moments several times too large. Its competing phases and elements may have used any of our builds. Put on one zero, their energies agreed within 0.13 meV per atom in nine of ten, but about one magnetic run in fifty ended in another state."}, "notes": ["The moments are spins alone, and a site's is that within a sphere whose radius is about 0.4 of its atom's shortest bond.", "A label such as Sc1 counts that element's sites, in the structure's order.", "The polarisation is averaged over about 0.1 eV.", "r²SCAN can give a metal moments that are too large, or that the real one lacks, and can choose the wrong order."], "caution": "Some of these results are doubtful; see the notes after them.", "values": {"magnetic_order": "ferromagnetic", "kind_of_order_is_decided_in_this_method": false, "net_moment_μB_per_formula_unit": 2.57, "magnetisation_T": 0.16, "site_moments_μB": {"Sc1": 0.47, "Sc2": 0.31, "Sc3": 0.36, "Mg": 0.04, "In1": -0.06, "In2": -0.06}, "spin_polarisation_at_fermi_level_percent": 61, "list_of_orders": [{"order": "parallel spins", "energy_meV_per_magnetic_atom": 0}, {"order": "spins opposed in half of the Sc1–Sc3 pairs at 3.16 Å, half of the Sc2–Sc3 pairs at 4.30 Å, all of the Sc1–Sc1 pairs at 5.19 Å and all of the Sc3–Sc3 pairs at 5.41 Å", "energy_meV_per_magnetic_atom": 0.1}, {"order": "spins opposed in half of the Sc1–Sc3 pairs at 3.16 Å, half of the Sc2–Sc3 pairs at 4.30 Å, all of the Sc1–Sc1 pairs at 5.19 Å and none of the Sc3–Sc3 pairs at 5.41 Å", "energy_meV_per_magnetic_atom": 3.8}]}, "structure": {"cell": {"a": 5.188, "b": 6.531, "c": 10.815}, "sites": [["Sc", "2a", 0, 0, 0], ["Sc", "4d", 0, 0.2425, 0.2497], ["Sc", "4e", 0.5, 0.2475, 0.4332], ["Mg", "2b", 0.5, 0, 0.6878], ["In", "2a", 0, 0, 0.5018], ["In", "2b", 0.5, 0, 0.1755]], "relaxed_in": "r²SCAN", "starting_structure": "a calculated one from the Open Quantum Materials Database"}, "ground_state": {"method": "r²SCAN", "program": "dft", "energy_above_hull_meV_per_atom": 29}, "notes_on_the_results": {"notes": ["By their coarse meshes of k-points, the list's energies can be several meV off.", "The magnetic order is undecided, since the lowest states are too close to rank with confidence. One of them has opposed spins and no net moment, and the values are for another.", "No state is clearly lower than this one, of those found from 20 collinear starts. The list's distances and energies, per Sc, are from rougher runs with fewer k-points, on the structure relaxed from parallel spins. With the two compared states relaxed and with the full k-points, the best other state lies 0.2 meV per Sc lower. That is so slight that parallel spins are shown by convention. The list leaves out further states, from +7.3 up."]}}